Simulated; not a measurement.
{"formula": "ScHf4P5", "space_group": "R-3m", "property": "relaxed structure and formation energy", "method": {"name": "r²SCAN", "program": "dft", "known_error": "On compounds other than oxides and halides in our tests, it missed measured formation enthalpies by 0.06 eV per atom and volumes by 1.6% on average. Its competing phases and elements may have used any of our builds. Put on one zero, their energies agreed within 0.13 meV per atom in nine of ten, but about one magnetic run in fifty ended in another state."}, "notes": ["A learned potential took the relaxation's first steps, and DFT finished it. No distortion of lower symmetry was looked for, except any that an order of spins or orbitals brings, so the crystal may be unstable against one.", "The values with spin–orbit coupling rest on a further run, with no atom moved. All the others leave it out.", "The hull is built from a list of measured and predicted phases of these elements, in the same method. Most of those were relaxed by a learned potential and then loosely by DFT, which in a few left the potential's cell as it was.", "In our tests the cohesive energies of 22 transition metals missed by 0.4 eV per atom on average, and a compound carries its elements' errors in proportion.", "The states at the Fermi level are averaged over about 0.1 eV.", "A label such as Hf1 counts that element's sites, in the structure's order.", "The formation energy is relative to hcp Sc (ferromagnetic in r²SCAN, unlike the real metal; the moments lower that metal by about 40 meV per Sc atom), hcp Hf and black P (measured enthalpies usually start from red P or else from white P, which lies higher).", "Our list of phases has no other structure of this formula, so none was compared."], "values": {"formation_energy_eV_per_atom": -1.449, "energy_above_hull_meV_per_atom": 47, "cohesive_energy_eV_per_atom": 6.09, "band_gap_eV": 0.0, "states_at_fermi_level_per_eV_per_atom": 0.35, "unenhanced_sommerfeld_coefficient_mJ_per_K2_per_mol_of_atoms": 0.83, "density_g_per_cm3": 8.44, "volume_Å3_per_atom": 17.99, "magnetic_order": "none", "formation_energy_with_spin_orbit_eV_per_atom": -1.445, "band_gap_with_spin_orbit_eV": 0.0, "states_at_fermi_level_with_spin_orbit_per_eV_per_atom": 0.35, "dimensions_of_bonding": 3, "is_polar": false, "nearest_neighbours_Å": {"Hf–P": 2.59, "Sc–P": 2.64}, "neighbours": {"Sc": "6 P at 2.64 Å, 6 Sc at 3.71 Å and 6 Hf at 3.75 Å [ScP₆ octahedron]", "Hf1": "6 P (3 at 2.59 and 3 at 2.64 Å) and 12 Hf (3 at 3.64, 6 at 3.71 and 3 at 3.76 Å) [HfP₆ octahedron]", "Hf2": "6 P (3 at 2.60 and 3 at 2.63 Å), 9 Hf (3 at 3.64 and 6 at 3.71 Å) and 3 Sc at 3.75 Å [HfP₆ octahedron]", "P1": "6 Hf at 2.64 Å", "P2": "6 Hf (3 at 2.59 and 3 at 2.60 Å)", "P3": "3 Hf at 2.63 Å and 3 Sc at 2.64 Å"}, "lowest_mixture_of_other_formulas": [{"formula": "HfP", "space_group": "P6_3/mmc", "share_of_atoms": 0.7, "formation_energy_eV_per_atom": -1.437, "structure_is_from": "the Materials Project"}, {"formula": "Sc2HfP3", "space_group": "C2/m", "share_of_atoms": 0.3, "formation_energy_eV_per_atom": -1.633, "structure_is_from": "Alexandria"}], "energy_above_that_mixture_meV_per_atom": 47}, "structure": {"cell": {"a": 3.706, "c": 45.366}, "sites": [["Sc", "3a", 0, 0, 0], ["Hf", "6c", 0, 0, 0.2007], ["Hf", "6c", 0, 0, 0.4011], ["P", "3b", 0, 0, 0.5], ["P", "6c", 0, 0, 0.1004], ["P", "6c", 0, 0, 0.2993]], "relaxed_in": "r²SCAN", "before_relaxation": {"source": "a calculated one from the Alexandria database", "space_group": "R-3m", "cell": {"a": 3.712, "c": 45.405}, "sites": [["Sc", "3a", 0, 0, 0], ["Hf", "6c", 0, 0, 0.2006], ["Hf", "6c", 0, 0, 0.401], ["P", "3b", 0, 0, 0.5], ["P", "6c", 0, 0, 0.1004], ["P", "6c", 0, 0, 0.2994]]}}, "notes_on_the_results": {"notes": ["Through its 6 P, Sc shares edges with 6 Sc and 6 Hf, and corners with 6 Hf. Through its 6 P, Hf1 shares edges with 12 Hf, and corners with 6 Hf (Hf–P–Hf 180°). Through its 6 P, Hf2 shares edges with 3 Sc and 9 Hf, and corners with 3 Sc and 3 Hf (Hf–P–Hf 180°).", "No lower state came from starting with parallel spins."]}, "run_times": {"relaxation_and_ground_state": ["The learned potential PET-MAD, first guess at the structure, which DFT may not use (10 atoms): 9 s on 4 vCPUs (Intel Xeon).", "r²SCAN single point, 5 runs (10 atoms): from 10 s (200 k-points, spin-polarised, light settings) to 20 s (675 k-points) on 4 vCPUs (AMD EPYC), summing to 67 s.", "r²SCAN relaxation (10 atoms, 200 k-points, 5 steps): 8 s on 16 vCPUs (AMD EPYC).", "r²SCAN single point with band energies (10 atoms, 242 k-points, bands at 160 k-points): 11 s on 16 vCPUs (AMD EPYC).", "r²SCAN single point with density of states (10 atoms, 128 k-points, 1,024-point k-mesh for the density of states): 9 s on 16 vCPUs (AMD EPYC).", "r²SCAN+SOC single point with density of states (10 atoms, 128 k-points, 1,024-point k-mesh for the density of states): 24 s on 16 vCPUs (AMD EPYC).", "Together these used 19 vCPU-minutes."]}}